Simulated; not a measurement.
{"material": "amorphous SiO₂/largely crystalline HfO₂ with an oxide layer of 50% La and 50% Pr", "family": "dipole layers between amorphous silica and largely crystalline hafnia", "design": {"dopant": "Pr", "codopant": "La", "share": 50}, "added_cations_1e14_per_cm2": {"La": 3.63, "Pr": 3.63}, "method": "Learned potentials made this structure. NEP89 quenched the two films, and PET-MAD relaxed them, and then, with every mass set to 25 u, melted the middle of the stack at 5000 K, held it at 3200 K for 4.5 ps, cooled it to 1400 K in 9 ps and then to 100 K, and relaxed it. r²SCAN in our DFT code at 500 eV (PAW, Γ point, dipole correction) then relaxed it for up to 12 steps, towards 0.12 eV/Å. Atoms tagged 0 stayed where the potentials put them, and those tagged 2 moved as one body. The undoped stacks' and crystalline oxides' values were calculated beforehand in our DFT code, with the same PAW files. A threshold shift is the vacuum step of a blank, which is the same stack with a layer of HfO₂, less this stack's. The learned potential is poor for open 4f shells, so it melted La in place of Pr, and only the DFT relaxation tells the two apart. There Pr is trivalent, with its 4f electrons held in the core, so their levels are left out of the gap.", "check_against_measurements": "This method missed its check: for six elements, differences between mean shifts were 0.32 V off, where 0.25 was allowed and predicting no change gives 0.44. That supports a large change's direction, and not its size. The other quantities are unchecked. No measured shift was compared for Pr.", "limits": "There is no silicon channel, gate metal or fixed charge, and the layer was put at the interface by hand. The potentials have no explicit long-range electrostatics. PET-MAD's energies favour large dipoles more than r²SCAN's do, so it probably exaggerates differences between layers. The slab's free faces can set its gap. The melt's height is fixed by an assumed volume for each oxide, which the added thickness mostly repeats.", "note": "This is one small glass. Its step scatters from glass to glass by 0.6 to 1.2 V, depending on the layer, so only the mean of many is a prediction. A state's shares are as our DFT code divides it among the atoms, and another division would give other shares.", "caution": "Some of these results are doubtful; see the notes after them.", "zero_of_the_shifts": "The blank only adds HfO₂ to HfO₂, which should shift nothing, yet its vacuum step lies 0.26 ± 0.05 V from that of the stack with no layer, for an unknown cause. So the zero of these shifts is unsure by about that much, and those from the blank were mostly more negative than the measured ones.", "threshold_shift_of_all_cells_V": {"mean": -0.665, "standard_error": 0.074, "cells": 126, "mean_from_the_stack_with_no_layer": -0.4}, "r2SCAN": {"vacuum_step_hafnia_less_silica_eV": -1.713, "slab_gap_eV": 3.882, "highest_filled_state_shares": {"O": 0.95, "Si": 0.03, "Hf": 0.0, "La": 0.02, "Pr": 0.01}, "lowest_empty_state_shares": {"O": 0.4, "Si": 0.0, "Hf": 0.6, "La": 0.0, "Pr": 0.0}, "threshold_shift_V": 0.29, "largest_force_left_eV_per_angstrom": 0.09, "dopants": {"La": {"effective_coordination_number": 5.15, "oxygen_bond_angstrom": 2.43, "share_of_its_oxygens_on_Si": 0.68, "share_of_its_oxygens_on_Hf": 0.36}, "Pr": {"effective_coordination_number": 5.54, "oxygen_bond_angstrom": 2.421, "share_of_its_oxygens_on_Si": 0.63, "share_of_its_oxygens_on_Hf": 0.37}}, "Si_O_Si_bridges": 38, "oxygens_on_one_Si": 20, "O_O_bonds": 0}, "structure_from_the_learned_potentials": {"cell_angstrom": [10.5, 10.5, 30.0], "elements": "O O Si O O O O O O Si Si O Si Si Si O O O Si O O O Si O O O Si Si O O Si O O O Si O Si O O Si O O O O O Si O Si O Si Si O O Si Si Si O O O O O Si O O O O Si Si O O O O Hf Hf O Hf O O Hf O Hf O O Hf Hf O Hf O Hf O O O O O O Hf O O O O O Hf O Hf O O Hf Hf O O Hf O O O O O O O O O Hf O O O O Hf O O Hf Hf Hf O O Hf O Hf Hf O O O O O Hf O O La O O O La O O O La O O Pr Pr La O O Pr O Pr", "tags": "10000100011111010100010000011110100100011101110110011100100100010010101011121212111122212122221111112211112121212221212212112212111122222222112211111111111111111111", "positions_angstrom": [[5.174, 4.301, 10.439], [2.27, 1.735, 8.643], [4.449, 5.534, 6.446], [8.019, 7.15, 5.453], [8.524, 3.012, 6.677], [8.464, 3.742, 11.245], [5.318, 6.712, 5.705], [0.569, 9.319, 8.893], [6.514, 10.289, 7.943], [3.106, 0.793, 9.755], [0.334, 6.952, 14.206], [5.84, 8.587, 9.982], [8.336, 6.147, 17.183], [1.698, 2.158, 11.682], [6.81, 8.898, 8.761], [1.448, 9.144, 19.016], [5.598, 1.404, 6.08], [8.322, 9.102, 9.408], [6.651, 0.181, 6.345], [6.735, 7.722, 7.651], [9.37, 0.597, 8.097], [4.038, 7.408, 11.602], [8.494, 4.187, 7.79], [1.124, 5.967, 8.568], [9.398, 8.479, 7.144], [2.342, 7.92, 7.422], [1.857, 1.486, 7.055], [9.839, 3.851, 10.425], [4.586, 1.13, 10.303], [1.189, 6.463, 15.537], [1.163, 1.444, 14.728], [7.057, 4.287, 8.49], [10.138, 1.004, 14.979], [2.818, 5.676, 6.351], [5.484, 4.293, 8.835], [3.059, 3.027, 11.592], [4.62, 2.615, 6.578], [8.17, 0.663, 5.908], [8.886, 5.684, 7.374], [5.537, 8.058, 11.522], [9.644, 5.974, 13.727], [6.623, 6.975, 12.017], [1.88, 10.378, 6.823], [1.662, 6.698, 13.107], [1.378, 2.146, 13.269], [1.356, 6.068, 10.167], [4.791, 5.529, 8.041], [6.555, 1.94, 14.623], [1.433, 2.736, 15.748], [1.972, 9.331, 8.057], [1.638, 6.504, 7.102], [0.431, 2.769, 10.923], [7.65, 2.438, 15.702], [3.808, 4.466, 11.381], [9.27, 1.555, 6.773], [6.573, 7.714, 6.031], [1.594, 7.566, 10.774], [0.367, 1.914, 6.496], [4.869, 4.063, 5.846], [2.705, 5.249, 10.495], [4.868, 2.918, 8.18], [9.285, 6.987, 6.492], [3.149, 9.836, 9.049], [6.886, 0.451, 13.983], [9.59, 3.572, 8.818], [6.321, 9.27, 5.558], [2.528, 7.786, 12.14], [9.541, 9.507, 8.4], [2.083, 0.74, 11.04], [3.066, 2.214, 6.258], [0.016, 5.326, 10.726], [0.346, 6.641, 6.1], [4.913, 2.534, 20.4], [8.191, 2.38, 20.626], [10.168, 8.722, 20.686], [3.09, 0.657, 23.01], [6.62, 6.788, 20.922], [8.34, 9.749, 22.531], [4.782, 7.441, 20.474], [6.589, 7.344, 24.544], [10.114, 10.243, 19.245], [9.372, 4.82, 17.273], [1.395, 3.846, 18.758], [6.673, 10.48, 18.747], [10.09, 5.905, 23.021], [3.086, 4.531, 24.495], [8.343, 3.24, 24.117], [9.871, 3.506, 20.18], [4.841, 8.492, 24.115], [6.641, 3.529, 20.366], [1.341, 7.021, 22.729], [4.838, 1.776, 22.724], [4.84, 7.023, 22.726], [3.088, 9.781, 24.478], [8.592, 6.488, 18.828], [8.453, 7.602, 20.535], [5.231, 9.084, 19.392], [4.366, 6.49, 18.702], [8.113, 9.233, 19.433], [10.1, 6.227, 20.89], [10.088, 7.343, 24.544], [3.09, 5.904, 23.021], [3.271, 10.178, 17.358], [1.261, 2.362, 20.408], [6.596, 0.998, 20.882], [10.083, 1.045, 20.934], [6.589, 5.907, 23.018], [3.372, 10.098, 19.334], [10.094, 2.09, 24.538], [6.829, 5.673, 16.835], [8.34, 8.495, 24.116], [2.731, 9.065, 13.062], [8.345, 4.499, 22.538], [1.344, 1.775, 22.719], [1.335, 9.747, 22.531], [6.773, 10.105, 16.889], [6.592, 9.787, 24.487], [3.131, 6.141, 20.927], [4.845, 9.748, 22.532], [10.095, 4.533, 24.495], [1.382, 7.7, 20.545], [3.09, 2.087, 24.544], [3.155, 8.619, 20.775], [3.038, 3.442, 20.728], [4.836, 4.497, 22.538], [4.839, 3.24, 24.119], [2.283, 0.357, 15.107], [6.59, 4.534, 24.489], [3.031, 4.895, 19.297], [4.924, 6.198, 16.788], [10.29, 5.15, 19.105], [8.374, 1.361, 18.848], [8.338, 7.024, 22.727], [10.092, 0.656, 23.011], [6.59, 2.093, 24.54], [1.34, 8.491, 24.116], [6.59, 0.658, 23.012], [3.092, 7.341, 24.547], [10.089, 9.785, 24.486], [8.341, 1.775, 22.724], [1.398, 6.406, 18.96], [2.97, 0.963, 20.802], [1.343, 3.24, 24.117], [1.34, 4.496, 22.536], [9.984, 10.017, 17.254], [2.397, 4.723, 14.413], [5.575, 9.46, 12.366], [4.41, 7.711, 15.719], [4.117, 4.951, 12.87], [4.426, 9.738, 14.486], [0.02, 8.518, 14.465], [6.512, 2.875, 13.263], [5.018, 1.737, 15.213], [9.576, 2.34, 16.849], [1.035, 1.258, 18.804], [3.774, 4.726, 16.236], [1.46, 8.841, 16.479], [7.613, 5.13, 12.834], [6.321, 1.105, 11.617], [8.726, 7.399, 16.314], [4.446, 3.654, 18.677], [8.515, 9.548, 15.383], [4.874, 1.14, 18.896], [3.582, 2.095, 16.921]]}, "structure_after_r2SCAN": {"cell_angstrom": [10.5, 10.5, 30.0], "elements": "O O Si O O O O O O Si Si O Si Si Si O O O Si O O O Si O O O Si Si O O Si O O O Si O Si O O Si O O O O O Si O Si O Si Si O O Si Si Si O O O O O Si O O O O Si Si O O O O Hf Hf O Hf O O Hf O Hf O O Hf Hf O Hf O Hf O O O O O O Hf O O O O O Hf O Hf O O Hf Hf O O Hf O O O O O O O O O Hf O O O O Hf O O Hf Hf Hf O O Hf O Hf Hf O O O O O Hf O O La O O O La O O O La O O Pr Pr La O O Pr O Pr", "tags": "10000100011111010100010000011110100100011101110110011100100100010010101011121212111122212122221111112211112121212221212212112212111122222222112211111111111111111111", "positions_angstrom": [[5.158, 4.315, 10.44], [2.27, 1.735, 8.643], [4.449, 5.534, 6.446], [8.019, 7.15, 5.453], [8.524, 3.012, 6.677], [8.437, 3.709, 11.21], [5.318, 6.712, 5.705], [0.569, 9.319, 8.893], [6.514, 10.289, 7.943], [3.104, 0.79, 9.744], [0.144, 6.86, 14.02], [5.838, 8.621, 9.993], [8.107, 6.047, 16.875], [1.658, 2.144, 11.611], [6.81, 8.898, 8.761], [1.201, 8.985, 18.718], [5.598, 1.404, 6.08], [8.322, 9.096, 9.404], [6.651, 0.181, 6.345], [6.735, 7.722, 7.651], [9.37, 0.597, 8.097], [3.961, 7.424, 11.552], [8.494, 4.187, 7.79], [1.124, 5.967, 8.568], [9.398, 8.479, 7.144], [2.342, 7.92, 7.422], [1.857, 1.486, 7.055], [9.82, 3.843, 10.417], [4.572, 1.157, 10.277], [0.973, 6.451, 15.39], [0.928, 1.406, 14.579], [7.057, 4.287, 8.49], [9.883, 0.985, 14.722], [2.818, 5.676, 6.351], [5.484, 4.293, 8.835], [2.994, 3.046, 11.559], [4.62, 2.615, 6.578], [8.17, 0.663, 5.908], [8.886, 5.684, 7.374], [5.471, 8.041, 11.51], [9.528, 5.791, 13.583], [6.543, 6.951, 11.994], [1.88, 10.378, 6.823], [1.525, 6.612, 12.982], [1.28, 2.164, 13.183], [1.339, 6.067, 10.16], [4.791, 5.529, 8.041], [6.361, 1.926, 14.568], [1.164, 2.67, 15.634], [1.972, 9.331, 8.057], [1.638, 6.504, 7.102], [0.38, 2.703, 10.844], [7.391, 2.412, 15.697], [3.78, 4.468, 11.366], [9.27, 1.555, 6.773], [6.573, 7.714, 6.031], [1.54, 7.58, 10.735], [0.367, 1.914, 6.496], [4.869, 4.063, 5.846], [2.705, 5.27, 10.471], [4.868, 2.918, 8.18], [9.285, 6.987, 6.492], [3.149, 9.836, 9.049], [6.769, 0.453, 13.947], [9.59, 3.572, 8.818], [6.321, 9.27, 5.558], [2.449, 7.751, 12.122], [9.541, 9.507, 8.4], [2.084, 0.714, 11.03], [3.066, 2.214, 6.258], [0.023, 5.292, 10.725], [0.346, 6.641, 6.1], [4.652, 2.371, 20.14], [7.921, 2.192, 20.334], [9.908, 8.554, 20.393], [2.823, 0.494, 22.72], [6.364, 6.625, 20.647], [8.073, 9.586, 22.242], [4.526, 7.286, 20.216], [6.322, 7.181, 24.255], [9.849, 10.072, 18.96], [9.156, 4.737, 16.967], [1.13, 3.689, 18.496], [6.399, 10.301, 18.427], [9.822, 5.742, 22.732], [2.819, 4.368, 24.205], [8.076, 3.077, 23.828], [9.57, 3.332, 19.82], [4.574, 8.329, 23.826], [6.385, 3.355, 20.112], [1.074, 6.858, 22.439], [4.571, 1.613, 22.435], [4.573, 6.86, 22.437], [2.821, 9.618, 24.188], [8.336, 6.368, 18.524], [8.184, 7.446, 20.242], [4.995, 8.927, 19.157], [4.146, 6.33, 18.463], [7.853, 9.072, 19.14], [9.825, 6.062, 20.601], [9.821, 7.18, 24.254], [2.823, 5.741, 22.732], [3.147, 9.98, 17.083], [1.001, 2.216, 20.116], [6.329, 0.828, 20.608], [9.827, 0.882, 20.645], [6.322, 5.744, 22.729], [3.134, 9.928, 19.06], [9.827, 1.928, 24.248], [6.606, 5.557, 16.514], [8.073, 8.332, 23.826], [2.629, 8.955, 13.145], [8.078, 4.336, 22.249], [1.077, 1.612, 22.43], [1.068, 9.584, 22.241], [6.432, 9.841, 16.584], [6.325, 9.624, 24.198], [2.863, 5.98, 20.645], [4.578, 9.585, 22.242], [9.828, 4.37, 24.206], [1.128, 7.539, 20.247], [2.823, 1.924, 24.255], [2.892, 8.46, 20.496], [2.765, 3.292, 20.451], [4.568, 4.334, 22.249], [4.572, 3.077, 23.83], [2.023, 0.318, 15.005], [6.323, 4.371, 24.2], [2.781, 4.739, 19.001], [4.686, 6.022, 16.568], [10.031, 5.02, 18.814], [8.11, 1.157, 18.568], [8.071, 6.861, 22.437], [9.825, 0.493, 22.722], [6.323, 1.93, 24.251], [1.073, 8.328, 23.826], [6.323, 0.495, 22.723], [2.825, 7.178, 24.258], [9.822, 9.622, 24.197], [8.074, 1.612, 22.435], [1.147, 6.248, 18.678], [2.716, 0.802, 20.526], [1.076, 3.077, 23.828], [1.073, 4.333, 22.246], [9.757, 9.908, 16.968], [2.172, 4.634, 14.266], [5.504, 9.408, 12.398], [4.111, 7.529, 15.563], [4.046, 4.944, 12.866], [4.355, 9.67, 14.558], [-0.216, 8.427, 14.176], [6.38, 2.851, 13.21], [4.816, 1.694, 15.101], [9.38, 2.265, 16.699], [0.808, 1.098, 18.522], [3.424, 4.578, 16.177], [1.273, 8.755, 16.183], [7.47, 5.035, 12.761], [6.312, 1.008, 11.586], [8.488, 7.306, 16.015], [4.219, 3.484, 18.448], [8.358, 9.475, 15.139], [4.614, 0.978, 18.629], [3.278, 1.984, 16.739]]}, "notes_on_the_results": {"known_limit": "Where our DFT code holds a lanthanide's 4f shell in the core, it uses pslibrary's PAW files with an added f projector. That projector was set by agreement with VASP, so a repeat in VASP isn't wholly independent. "}, "run_times": ["melt and quench of 2 cells with the learned potential PET-MAD, 64 runs (164 atoms): 2,612 to 6,873 s each on 4 vCPUs (AMD EPYC, Intel Xeon).", "r²SCAN relaxation in our DFT code, 126 runs (164 atoms): 172 to 1,145 s each on 16 vCPUs (AMD EPYC, Intel Xeon).", "HSE06 single point in our DFT code, 4 runs (164 atoms): 485 to 807 s each on 16 vCPUs (AMD EPYC, Intel Xeon)."]}